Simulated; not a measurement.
{"formula": "Ti2Co2Ir2GaAl", "space_group": "P-4m2", "property": "surface energy and work function", "of": {"face": "(1 0 1)", "terminations": ["2 Co, with GaAl at 0.87 Å beneath it as cut", "2 Ti, with 2 Ir at 0.87 Å beneath it as cut"]}, "method": {"name": "r²SCAN on a slab", "program": "dft", "known_error": "In our r²SCAN tests on four faces of Fe and Ni, work functions were 0.25 to 1.0 eV too low, and Fe's mean surface energy matched measurement; other magnets' are untested."}, "notes": ["The slab was started in the crystal's magnetic order, and no other was tried at the face.", "The surface stress is rough: in our test on one face of a metal, it went from 0.8 to 1.9 N/m with the mesh and the thickness.", "The moments are sizes, for each element's outermost atoms, however deep those lie. Each is within a sphere whose radius is about 0.4 of its atom's shortest bond, so a change in that bond at the face changes the value by that alone.", "The slab's two sides differ, so its energy and stress are their means, and any pair of numbers is in the order of the terminations.", "The slab is bare and stoichiometric. A learned potential (PET-OMat) chose its cut and starting positions, from which r²SCAN relaxed it, with its middle held. A reconstruction may have been missed, and no other thickness was tried.", "The values leave out spin–orbit coupling.", "The remaining notes are on the crystal's structure and ground state.", "r²SCAN can give a metal moments that are too large, or that the real one lacks, and can choose the wrong order."], "caution": "Some of these results are doubtful; see the notes after them.", "structure": {"cell": {"a": 4.235, "c": 6.01}, "sites": [["Ti", "1a", 0, 0, 0], ["Ti", "1c", 0.5, 0.5, 0.5], ["Co", "2g", 0, 0.5, 0.2502], ["Ir", "2g", 0, 0.5, 0.7467], ["Ga", "1b", 0.5, 0.5, 0], ["Al", "1d", 0, 0, 0.5]], "relaxed_in": "r²SCAN", "starting_structure": "a calculated one from the Open Quantum Materials Database", "slab": {"atoms": 24, "thickness_A": 10.4, "surface_cell": {"a": 4.24, "b": 7.35, "gamma": 90.0}}}, "values": {"mean_surface_energy_J_per_m2": 2.43, "work_function_eV": [3.66, 3.15], "mean_tensile_surface_stress_averaged_over_directions_N_per_m": 1.6, "outer_atoms_move_out_from_slab_middle_A": [{"Co": -0.25}, {"Ti": -0.13}], "moment_within_spheres_of_topmost_atoms_μB": [{"Co": 1.85}, {"Co": 1.23}], "their_moment_within_spheres_in_the_crystal_μB": [{"Co": 1.44}, {"Co": 1.44}]}, "ground_state": {"method": "r²SCAN", "program": "dft", "energy_above_hull_meV_per_atom": 0, "magnetic_order": "antiferromagnetic"}, "notes_on_the_results": {"notes": ["The final run leaves forces of up to 0.58 eV/Å, so the slab isn't fully relaxed.", "The final run lies 0.02 J/m² below the end of the relaxation, so it may be in another state of its spins or orbitals, in which the atoms weren't relaxed.", "The cut breaks 19.3 Co–Ir (2.98 to 3.03 Å), 19.3 Ti–Co (2.60 Å), 9.6 Ti–Al (2.99 to 3.01 Å), 9.6 Ti–Ga (2.99 to 3.01 Å), 6.4 Ti–Ir (2.59 to 2.61 Å), 3.2 Co–Al (2.60 Å), 3.2 Co–Ga (2.60 Å), 3.2 Ir–Al (2.59 Å) and 3.2 Ir–Ga (2.61 Å) bonds per nm², for the two new faces together.", "Another cut of this face gives 2.45 J/m², as the mean of its two sides."]}, "run_times": {"this_property": ["The learned potential PET-OMat, first guess at the structure, which DFT may not use (8 atoms): 11 s on 4 vCPUs (AMD EPYC).", "The learned potential PET-OMat, screening and relaxations of candidate slabs, 4 runs (at most 96 atoms): from 20 s (1 face) to 2.2 min (13 faces) on 16 vCPUs (AMD EPYC), summing to 3.7 min.", "r²SCAN relaxation in a fixed cell, 5 runs (spin-polarised, cell with vacuum): from 45 s (16 atoms, 81 k-points, 5 steps) to 3.8 min (32 atoms, 49 k-points, 6 steps) on 16 vCPUs, summing to 10 min.", "r²SCAN single point, 9 runs (spin-polarised): from 55 s (8 atoms, 1,872 k-points) to 6.8 min (24 atoms, 104 k-points, cell with vacuum) on 16 vCPUs, summing to 19 min.", "Together these used 8.9 vCPU-hours.", "These runs were for 5 cuts of its faces together."]}}